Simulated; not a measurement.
{"formula": "Ba2CrF6", "space_group": "Cmce", "property": "magnetic ordering temperature, exchange couplings and magnons", "method": {"name": "r²SCAN+U (U = 1 eV on Cr) fit to collinear orders' energies, with a classical Monte Carlo", "program": "The DFT code and UppASD 6.0.2", "known_error": "On oxides and fluorides with a U it was mostly too low, and came within a quarter of the measured ordering temperature for 7 of 9 in our first test but only 1 of 11 in a second, where it gave 0.1 to 2 times the measured one, and it was far too high for a ferromagnetic iodide."}, "notes": ["These values belong to the calculated collinear order, which may well not be the real one, and another order would have others.", "The couplings are from the energies of collinear orders, with the relaxed crystal held. 15 runs were made, in cells of up to 36 atoms. The k-meshes have 16 to 36 points.", "The Curie–Weiss temperature is much rougher than an ordering temperature, and can have the wrong sign where couplings compete.", "A coupling's neighbours are the number of such pairs that an atom of its first site has, on average.", "With the same couplings, quantum spins S would have mean-field and Curie–Weiss temperatures (S + 1)/S times as large as these classical ones.", "With a U the couplings and magnons may still be too strong. Classical spins order too low, which can hide that in the temperature.", "The remaining notes are on the crystal's structure and ground state.", "In our tests on five chlorides and bromides, the gap in r²SCAN with a U was up to 1.5 eV too narrow. We have tested no fluoride, whose gap may be several eV too narrow.", "r²SCAN+U can choose the wrong magnetic order, or give one to a crystal that really has none."], "caution": "Some of these results are doubtful; see the notes after them.", "values": {"curie_temperature_K": 35, "mean_field_temperature_K": 83, "curie_weiss_temperature_K": 83, "model_keeps_the_order": true, "magnon_bandwidth_meV": 21, "mean_spins_with_what_they_induce_μB": {"Cr": 4.0}, "chief_couplings": [{"pair": "Cr–Cr", "distance_Å": 4.21, "neighbours": 4, "J_meV": 5.34}, {"pair": "Cr–Cr", "distance_Å": 5.91, "neighbours": 2, "J_meV": 0.12}, {"pair": "Cr–Cr", "distance_Å": 5.99, "neighbours": 2, "J_meV": 0.12}, {"pair": "Cr–Cr", "distance_Å": 8.42, "neighbours": 2, "J_meV": -0.19}]}, "structure": {"cell": {"a": 15.96, "b": 5.914, "c": 5.993}, "sites": [["Ba", "8d", 0.3468, 0, 0], ["Cr", "4a", 0, 0, 0], ["F", "8d", 0.1224, 0, 0], ["F", "8e", 0.25, 0.2481, 0.25], ["F", "8f", 0, 0.301, 0.1485]], "relaxed_in": "r²SCAN+U (U = 1 eV on Cr)", "starting_structure": "a calculated one from the Materials Project"}, "ground_state": {"method": "r²SCAN+U", "program": "dft", "energy_above_hull_meV_per_atom": 34, "magnetic_order": "ferromagnetic", "kind_of_order_is_decided_in_this_method": false}, "notes_on_the_results": {"notes": ["They are fitted to E = −Σ J e·e over pairs of unit vectors, so a positive J favours parallel spins. There are 6 couplings, out to 8.5 Å, which take in those of longer bonds. Of the couplings, 2 are too small to tell from none, and taken as none. The fit has no separate term for one bond within that reach, at 8.42 Å, so its coupling is either missing or taken in by others. The fit misses the energies by 0.01 meV per spin, where those energies span 21 meV per spin.", "All of one atom's couplings add up to: Cr +21.4 meV.", "In the model this order is stable against every small turn, so no spiral, canting or other order lies lower.", "In one direction its order has next to no stiffness, since its layers or chains are hardly coupled or since couplings cancel, and a lone layer or chain of such spins never quite orders. So the Monte Carlo's figure is only an estimate: the temperature at which the order spreads across the finite sample that was simulated, or across one of its layers. Whether and where the real crystal orders would depend on its anisotropy and on quantum fluctuations, which are left out.", "The magnons are from linear spin-wave theory without anisotropy, and some spins twist almost freely, at least in one direction, so no stiffness is given for the long waves.", "The remaining notes are on the crystal's structure and ground state.", "The crystal's relaxation moved far from the starting structure.", "The lowest calculated mixture of competing phases rests on the fitted energy of Cr, with which that metal's compounds are usually off by 0.1 eV for each of its atoms, and seldom by over 0.3. Alloys and other metal-rich compounds of Cr are left out in r²SCAN+U, and one of them might lower the mixture.", "The magnetic order is undecided, since the lowest states are too close to rank with confidence."]}, "run_times": {"this_property": ["r²SCAN+U single point, 8 runs (36 atoms, spin-polarised): from 10 s (24 k-points) to 21 s (18 k-points) on 16 vCPUs (AMD EPYC), summing to 2.1 min.", "r²SCAN+U single point, 7 runs (spin-polarised): from 18 s (18 atoms, 36 k-points) to 68 s (36 atoms, 18 k-points) on 4 vCPUs, summing to 4.6 min.", "UppASD, classical Heisenberg Monte Carlo temperature scan with the model's ground state and spin waves (2 spins and 10 couplings per cell, supercells of some thousands of spins): 29 s on 16 vCPUs (AMD EPYC).", "Together these used 59 vCPU-minutes."]}}